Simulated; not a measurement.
{"formula": "Zn2GeSiN4", "space_group": "I-4", "property": "Seebeck coefficient against doping and temperature", "of": {"carriers": "electrons"}, "method": {"name": "Boltzmann equation at a constant relaxation time, on r²SCAN's bands with spin–orbit coupling", "program": "The DFT code and BoltzTraP2 26.3.1"}, "notes": ["BoltzTraP2 interpolated the bands from 508 k-points that symmetry leaves distinct, and misses further points near the edges by about 1 meV.", "Each mass is that of one parabolic band with as many electrons and the same conductivity or Seebeck coefficient.", "The values without an axis are for grains of all orientations side by side.", "While one sign of carrier conducts, the coefficient depends on how the relaxation time changes with energy, and not on its length. The second set of values has scattering in proportion to the density of states, which in doped crystals missed measurements by more, nearly always falling short, and sometimes had the wrong sign.", "The highest power factor is sought among the dopings of 10¹⁷ to 10²¹ per cm³ that give the coefficient the carriers' own sign, and leave the Fermi level within 0.5 eV of the gap.", "Doping only moves the Fermi level in the static crystal's bands, which is crude at 10²¹ per cm³. Phonon drag and polarons are left out, and whether the crystal can be so doped or so heated isn't calculated.", "The remaining notes are on the crystal's structure and ground state.", "The gap in r²SCAN is typically 20 to 30% too narrow, by our tests."], "caution": "Some of these results are doubtful; see the notes after them.", "values": {"net_doping_per_cm3": [1e+18, 1e+19, 1e+20, 1e+21], "seebeck_coefficient_microvolt_per_K": {"300 K": [-324, -144, -39, null], "600 K": [-414, -223, -76, null], "900 K": [-469, -274, -109, null]}, "seebeck_coefficient_with_scattering_by_density_of_states_microvolt_per_K": {"300 K": [-274, -105, -20, null], "600 K": [-363, -175, -43, null], "900 K": [-415, -222, -66, null]}, "seebeck_coefficient_by_axis_microvolt_per_K": {"a": {"300 K": [-324, -144, -39, null], "600 K": [-414, -223, -76, null], "900 K": [-469, -275, -110, null]}, "c": {"300 K": [-323, -144, -39, null], "600 K": [-414, -222, -76, null], "900 K": [-468, -274, -109, null]}}, "conductivity_over_relaxation_time_1e18_per_ohm_m_s": {"300 K": [0.1, 1.0, 8.9, null], "600 K": [0.099, 0.97, 8.8, null], "900 K": [0.094, 0.93, 8.5, null]}, "conductivity_over_relaxation_time_by_axis_1e18_per_ohm_m_s": {"a": {"300 K": [0.1, 1.0, 8.9, null], "600 K": [0.098, 0.97, 8.8, null], "900 K": [0.094, 0.93, 8.6, null]}, "c": {"300 K": [0.1, 1.0, 8.9, null], "600 K": [0.099, 0.97, 8.7, null], "900 K": [0.094, 0.93, 8.5, null]}}, "fermi_level_above_the_conduction_band_bottom_eV": {"300 K": [-0.03, 0.05, 0.27, null], "600 K": [-0.12, 0.02, 0.26, null], "900 K": [-0.23, -0.04, 0.25, null]}, "conductivity_mass_in_electron_masses": {"300 K": [0.27, 0.28, 0.32, null], "600 K": [0.29, 0.29, 0.32, null], "900 K": [0.3, 0.3, 0.33, null]}, "seebeck_mass_in_electron_masses": {"300 K": [0.26, 0.27, 0.28, null], "600 K": [0.27, 0.27, 0.28, null], "900 K": [0.27, 0.28, 0.29, null]}, "highest_power_factor_over_relaxation_time_1e10_W_per_m_K2_s": {"300 K": 2.1, "600 K": 5.8, "900 K": 10}, "doping_at_that_power_factor_per_cm3": {"300 K": 1e+19, "600 K": 3e+19, "900 K": 7e+19}, "seebeck_coefficient_at_that_power_factor_microvolt_per_K": {"300 K": -131, "600 K": -134, "900 K": -134}, "gap_of_these_bands_eV": 3.0}, "structure": {"cell": {"a": 4.496, "c": 8.515}, "sites": [["Zn", "2a", 0, 0, 0], ["Zn", "2c", 0, 0.5, 0.25], ["Ge", "2b", 0, 0, 0.5], ["Si", "2d", 0, 0.5, 0.75], ["N", "8g", 0.2059, 0.2607, 0.6299]], "relaxed_in": "r²SCAN", "starting_structure": "a calculated one from the Open Quantum Materials Database"}, "ground_state": {"method": "r²SCAN", "program": "dft", "energy_above_hull_meV_per_atom": 9, "magnetic_order": "none"}, "notes_on_the_results": {"notes": ["The bands have a gap of 3.00 eV, against a gap of 3.01 eV without spin–orbit coupling.", "Within 0.3 eV of their bottom, the conduction bands have minima at Γ (one valley).", "A null Seebeck coefficient at one doping is where the Fermi level would lie over 0.5 eV beyond the gap, which wasn't calculated."], "on_the_method": {"known_error": "In our only tests with gaps over 1 eV in r²SCAN, on three oxides and TiCoSb, whose gaps reach 2.2 eV, it fell short of all 14 measured coefficients, typically by a third."}}, "run_times": {"this_property": ["r²SCAN+SOC single point with band energies, 3 runs (8 atoms, 5×5×5 k-mesh): from 11 s (bands at 67 k-points) to 25 s (bands at 287 k-points) on 16 vCPUs (AMD EPYC), summing to 54 s.", "BoltzTraP2, band interpolation and Boltzmann transport (8 atoms, 12 bands, 508 irreducible k-points): 7 s on 4 vCPUs (AMD EPYC).", "BoltzTraP2, band interpolation and search for valleys (8 atoms, 12 bands, 508 irreducible k-points): 5 s on 4 vCPUs (AMD EPYC).", "Together these used 15 vCPU-minutes."]}}